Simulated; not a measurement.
{"film": "amorphous In–Ga–Zn oxide (In:Ga:Zn = 10:1:1)", "defect": "one added H", "method": "Plane-wave PAW DFT in VASP 6.6.1, with the potentials In_d, Ga_d_GW, Zn, O and H, at 450 eV, in a periodic amorphous cell of about 72 metal atoms, made self-consistent at the one k-point (¼, ¼, ¼). Each run begins with a rough one in PBEsol, which in a charged cell gives a BRMIX warning, as it starts from neutral atoms. Every run is a single point at a structure that r²SCAN relaxed in our DFT code, in a cell that a learned potential had quenched. A defect's structure is a minimum from a search about one site. It needn't be the lowest there, nor its charge the stable one. The cell has one defect for about 100 O, and a uniform background cancels any charge. Its O are matched to the perfect film's by the least movement, which also names any vacant site, and a distance from the defect is from the nearest of that site and its H. r²SCAN and LAK are meta-GGAs, and HSE06 is a screened hybrid. A shift is a core electron's binding energy, as XPS sees it, less its element's mean in the perfect cell. An initial-state shift has no hole, and is that of the depth of r²SCAN's 1s level, for the metals too. A shift with the hole comes from the cost in total energy of taking an electron from one atom's O 1s, In 3d, Ga 2p or Zn 2p shell and out of the cell, while the valence electrons relax, without spin, and the atoms and the other core electrons are held. That cost less the 1s level's depth is set against its mean over eight O, or two atoms of that metal, drawn at random from the perfect cell, and the difference is added to the initial-state shift. A defect's cell is aligned with the perfect one on the levels of the half of the atoms that lie furthest from the defect. The atoms described are any hydroxyl's O, the nearest metal to any H on metal and, where electrons are trapped, the nearby metal or pair of metals whose spheres gain most s electrons in r²SCAN. Beside an H, those must also match the metals that hold the electrons in our DFT code. If that leaves no O or no metal, the most changed one is added, which is that within 4 Å whose 1s level the defect moves most, up or down. In, Ga and Zn count as bonded to O within 2.65, 2.35 and 2.5 Å, and to H within 2.45, 2.2 and 2.25, and H to O within 1.3.", "film's_making": "The film is modelled by 7 cubic, periodic and stoichiometric cells of 177 atoms, with no surface and no hydrogen of their own. A learned potential cooled each from a melt, at 30 K/ps from 1,900 to 700 K, at no pressure. Most compositions were cooled more slowly, but those like this one then tend to crystallise. 1 more of this film's cells was dropped for beginning to crystallise. r²SCAN relaxed the cells to zero pressure, though a cube keeps a shear stress of about 1 GPa, and aged them: it put a vacancy (neutral, and +2) or a proton at each O, or a hydride beside each metal atom, relaxed, undid that and relaxed again, and kept any form that was over 0.04 eV lower with no O–O or metal–metal bond. A wider search can still find lower ones. A sputtered or ALD film isn't made so, and its structure may differ.", "known_errors": "An initial-state shift can have the wrong sign beside a defect: in our first 450 or so defects, r²SCAN's hole added 0.4 to 1.0 eV at a hydroxyl, and took 0.3 to 1.0 eV from a metal with trapped electrons, 0.2 ± 0.1 from a hydride's metal and 0.1 ± 0.2 from an O beside a vacancy. Beside a charged defect that was alone, with no free carriers, the shifts would be roughly 0.2 eV higher for each positive charge and lower for each negative one, which can be 100% of them, and that isn't added. The few drawn atoms leave the zero of the shifts with a hole unsure by about 0.04 eV, or 8% of a shift of 0.5 eV. In five defects' cells, a cutoff of 600 eV or four k-points moved r²SCAN's shifts by at most 0.01 eV, or 2% of their mean size. Between gases, such shifts were within about 5% of those of PySCF with all electrons, though each metal had only two or three gases. No larger cell was tried, and no second code has repeated a film.", "lab_check": "Against hydroxyls' measured O 1s shifts in eight crystalline hydroxides and oxyhydroxides, r²SCAN's were 14% (0.16 eV) off on average, mostly too small, which passes our bar of 25%. LAK's and HSE06's were 12% off. In amorphous InGaZnO₄, ZnGa₂O₄ and ZnAl₂O₄, seven separations of O 1s from a metal's line, less the same in that metal's own oxide, were 92% (0.23 eV) off in r²SCAN, which misses that bar, though the sources themselves scatter by 0.1 to 0.3 eV. The shifts of metal–metal bonds in GaSe and InSe had the right sign and were 33% too small, but are too few for a test. No shift at a vacancy or a hydride was checked.", "series": "XPS shifts: added H atoms in amorphous In–Ga–Zn oxide (In:Ga:Zn = 10:1:1)", "cell": {"name": "cell 4, site 130", "atoms_with_no_defect": "In60 Ga6 Zn6 O105", "side_Å": 13.36, "film's_density_g/cm³": 6.57}, "charge": "+1", "hydrogen_is": "a hydroxyl", "atoms_within_4_Å_of_the_defect_or_described_below,_by_their_numbers_in_this_cell,_xyz_in_Å": "H 177: 0.00 0.00 0.00; O 142: -0.88 0.41 -0.06; O 118: 2.06 -0.38 0.71; In 26: -1.57 0.86 1.88; In 14: -2.14 -0.67 -1.39; Ga 64: 1.80 1.15 1.64; O 150: -0.33 -0.96 -2.54; O 88: 0.35 0.70 2.73; O 75: -1.29 -2.57 -0.47; O 130: 1.28 2.60 0.59; In 54: 2.74 -0.88 -1.21; Zn 67: 0.43 0.72 -3.12; O 163: 2.26 0.83 -2.24; In 2: 0.52 -2.81 -1.74; O 152: -1.72 2.88 0.60; O 128: -1.73 -1.15 2.75; In 20: -1.73 2.62 -1.43; O 108: 2.14 -2.81 -0.23; In 30: -1.49 -2.93 1.60; O 127: 0.07 2.66 -2.51; In 13: 1.99 2.78 -1.48; O 171: -2.57 1.15 -2.46; In 56: 2.45 -2.29 1.81; O 92: 0.50 -2.81 2.56", "atoms": [{"line": "O 1s of atom 142", "is": "a hydroxyl's O", "neighbours_(and_how_many_O_each_metal_has)": "In at 2.11 Å (6 O), In at 2.13 Å (6 O); H at 0.973 Å", "from_the_defect_Å": 0.97, "in_the_perfect_film": "In at 2.01 Å (6 O), In at 2.05 Å (6 O), In at 2.22 Å (5 O)", "moved_from_there_Å": 0.39, "initial-state_shift_in_r²SCAN_eV": 1.2, "of_which_the_change_from_the_perfect_film_eV": 1.43, "shift_with_the_hole_eV": {"r²SCAN": 2.13, "LAK": 2.31, "HSE06": 2.15}}, {"line": "In 3d of atom 20", "is": "the most changed metal within 4 Å", "neighbours": "O at 1.98, 2.05, 2.08 and 2.10 Å; nearest metal Ga at 3.17 Å", "from_the_defect_Å": 3.45, "in_the_perfect_film": "O at 2.04, 2.06, 2.10, 2.17 and 2.22 Å; nearest metal In at 3.18 Å", "moved_from_there_Å": 0.15, "initial-state_shift_in_r²SCAN_eV": 0.19, "of_which_the_change_from_the_perfect_film_eV": 0.41, "shift_with_the_hole_eV": {"r²SCAN": 0.22, "LAK": 0.22, "HSE06": 0.25}}], "other_atoms_within_4_Å": {"columns": "the atom (and its neighbours), its distance from the defect in Å, its initial-state shift in r²SCAN, and the change in that from the perfect film, in eV", "rows": ["O 118 (In2Ga) 2.21 0.09 0.20", "In 26 (6 O) 2.60 0.14 0.22", "In 14 (6 O) 2.64 -0.22 -0.08", "Ga 64 (4 O) 2.69 -0.04 0.11", "O 150 (In3Zn) 2.74 0.28 0.00", "O 88 (In3Ga) 2.84 0.16 0.11", "O 75 (In3Zn) 2.91 0.49 -0.04", "O 130 (In2Ga) 2.96 0.10 0.05", "In 54 (5 O) 3.12 -0.14 0.08", "Zn 67 (4 O) 3.23 0.02 0.02", "O 163 (In3Zn) 3.29 0.01 -0.02", "In 2 (6 O) 3.35 0.34 -0.04", "O 152 (In3Ga) 3.41 0.77 0.55", "O 128 (In4) 3.44 0.01 0.03", "O 108 (In3Zn) 3.54 0.10 -0.04", "In 30 (5 O) 3.65 0.19 0.00", "O 127 (In3Zn) 3.66 0.42 0.06", "In 13 (6 O) 3.72 -0.15 -0.01", "O 171 (In3, was In4) 3.74 -0.35 -0.05", "In 56 (6 O) 3.81 0.00 0.03", "O 92 (In4) 3.84 0.17 0.00"]}, "initial-state_shifts_in_r²SCAN_of_the_cell's_104_O_other_than_a_hydroxyl's": {"mean_change_from_the_perfect_film_of_the_12_within_4_Å_eV": 0.07, "greatest_eV": {"here": 0.85, "at_the_same_sites_in_the_perfect_film": 0.85}, "number_over_+0.8_eV": {"here": 1, "at_the_same_sites_in_the_perfect_film": 1}}, "rough_addition_to_the_shifts_beside_the_defect_if_it_were_alone,_with_no_background_or_free_carriers,_as_a_point_charge_in_the_film's_calculated_static_permittivity_eV": 0.17, "mean_seconds_for_one_hole_on_16_vCPUs,_with_the_last_two_starting_from_r²SCAN's_orbitals": {"the start in PBEsol": 313, "r²SCAN": 432, "LAK": 478, "HSE06": 2593}, "run_times": ["r²SCAN ground state, with core levels and field gradients, in VASP, 2 runs (177 to 178 atoms): 513 to 661 s each on 16 vCPUs (Intel Xeon).", "single points with a core hole in r²SCAN, then LAK, then HSE06, in VASP, 2 runs (178 atoms): 3,239 to 4,397 s each on 16 vCPUs (AMD EPYC, Intel Xeon).", "LAK ground state, with core levels and field gradients, in VASP (178 atoms): 839 s on 16 vCPUs (AMD EPYC).", "HSE06 ground state, with core levels and field gradients, in VASP (178 atoms): 2,949 s on 16 vCPUs (Intel Xeon)."]}